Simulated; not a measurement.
{"series": "Rh(cyclo[CCH2CH2CHCHCH2CH2CH])*, on the clean faces of conductors", "what_changes": "the face", "about": "These values are gathered from the members' own records, and the series may have further members that aren't given here. A pair of members is compared in the methods that have both. The methods disagree on it if two put it in opposite orders, each by more than any stated margin, and it's otherwise too close to tell if one is within that margin. Signs are counted likewise. A percentage is null where the mean size is within the margin. Agreement between methods doesn't show that they're right.", "quantities": [{"quantity": "the energy of Rh(solid) + 8 CH4(g) → Rh(cyclo[CCH2CH2CHCHCH2CH2CH])* + 10.5 H2(g), in eV", "methods_and_checks": ["Plane-wave PAW DFT. rev-vdW-DF2 made the structures and vibrations, from starts that learned potentials proposed, and r²SCAN+rVV10, optB88-vdW and RPBE are single points on those structures. optB88-vdW is close kin to rev-vdW-DF2, so their agreement shows little, and RPBE has no dispersion, so it binds large fragments too weakly. A star marks what is adsorbed. Each fragment is alone in its cell on a clean face, where a film that grows is crowded and rough. Energies are electronic, with no zero-point energy unless they say so. Against 9 binding energies of H, O and small molecules on Ru, Rh and Ir, derived from measurements, the mean absolute error was 0.33 eV (29% of the mean size) in rev-vdW-DF2, 0.49 (43%) in r²SCAN+rVV10, 0.33 (29%) in optB88-vdW and 0.29 (25%) in RPBE. In rev-vdW-DF2, all of them were too strong. RPBE's error is mostly that of NH₃ and two alkanes, which it binds too weakly or not at all. In rev-vdW-DF2, 7 differences between them of over 0.2 eV (0.61 on average) were 25% off, and 100% had the right sign. So rev-vdW-DF2 missed our pass mark (0.2 eV and 25%, with differences under 50% off and 85% right in sign). Trends between faces are barely tested. No measured case had a halogen, a precursor or a large ligand, or was on Mo or a compound. In all 26 whole reactions that were checked against tabulated enthalpies (of metal halides, carbonyls and RuO₄), all four methods put the way from the gaseous precursor to the film too far uphill, by a mean 1.6 to 1.9 eV a molecule (47% to 57% of the mean size). Their spread doesn't show this error, and how it's shared among the steps is unknown."], "members": [{"member": "Rh(100)", "rev-vdW-DF2": 6.61, "r²SCAN+rVV10": 7.24, "optB88-vdW": 6.66, "RPBE": 9.39}, {"member": "Rh(211)", "rev-vdW-DF2": 6.0, "r²SCAN+rVV10": 6.66, "optB88-vdW": 6.0, "RPBE": 8.69}], "agreement": {"margin": 0.05, "all methods but RPBE": {"on_each_member's_sign": {"agree": 2, "disagree": 0}, "on_each_pair's_order": {"agree": 1, "disagree": 0}}, "all methods": {"on_each_member's_sign": {"agree": 2, "disagree": 0}, "on_each_pair's_order": {"agree": 1, "disagree": 0}}, "r²SCAN+rVV10 against rev-vdW-DF2": {"on_each_member's_sign": {"agree": 2, "disagree": 0}, "on_each_pair's_order": {"agree": 1, "disagree": 0}, "mean_difference": 0.645, "mean_absolute_difference_as_percent_of_the_mean_size": 10.2, "mean_absolute_difference_in_changes_between_members_as_percent_of_their_mean_size": 4.9}, "optB88-vdW against rev-vdW-DF2": {"on_each_member's_sign": {"agree": 2, "disagree": 0}, "on_each_pair's_order": {"agree": 1, "disagree": 0}, "mean_difference": 0.025, "mean_absolute_difference_as_percent_of_the_mean_size": 0.4, "mean_absolute_difference_in_changes_between_members_as_percent_of_their_mean_size": 8.2}, "RPBE against rev-vdW-DF2": {"on_each_member's_sign": {"agree": 2, "disagree": 0}, "on_each_pair's_order": {"agree": 1, "disagree": 0}, "mean_difference": 2.73, "mean_absolute_difference_as_percent_of_the_mean_size": 43.4, "mean_absolute_difference_in_changes_between_members_as_percent_of_their_mean_size": 14.8}}}]}